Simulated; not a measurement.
{"formula": "Ba5AuBi2O", "space_group": "P4/mmm", "property": "Mössbauer parameters", "of": {"nucleus": "197Au"}, "method": {"name": "r²SCAN+rVV10", "program": "dft", "known_error": "Those of linear gold(I) were 11 to 38% too small, and those of square-planar gold(III) up to 1.9 mm/s off, most of all where the measured one is near zero."}, "notes": ["Spin–orbit coupling is left out, which can move the gradients at and beside Au and Bi. In our tests it moved some heavy elements' by next to nothing, and Bi's in Bi₂Se₃ by over half.", "The line was fitted to shifts from −1.47 to +2.45 mm/s, so one outside that range may be further off."], "structure": {"cell": {"a": 5.205, "c": 12.479}, "sites": [["Ba", "1a", 0, 0, 0], ["Ba", "2e", 0, 0.5, 0.5], ["Ba", "2h", 0.5, 0.5, 0.2494], ["Au", "1c", 0.5, 0.5, 0], ["Bi", "2g", 0, 0, 0.2915], ["O", "1d", 0.5, 0.5, 0.5]], "relaxed_in": "r²SCAN+rVV10", "starting_structure": "a calculated one from the Alexandria database"}, "values": {"sites": {"Au": {"isomer_shift_mm_per_s": null, "quadrupole_splitting_mm_per_s": 3.18, "Vzz_1e21_V_per_m2": 30.0, "asymmetry": 0, "Vzz_axis": "along c (towards a neighbouring Ba)"}}}, "ground_state": {"method": "r²SCAN+rVV10", "program": "dft", "energy_above_hull_meV_per_atom": 82, "magnetic_order": "none"}, "notes_on_the_results": {"notes": ["The parameters are for atoms at rest. Velocities are for the γ ray of 77.3 keV. The splitting has the sign of eQVzz, for the ground level's tabulated quadrupole moment Q of +547 mb (Stone, IAEA, INDC(NDS)-0833, 2021).", "At Au the isomer shift comes out as +8.21 mm/s.", "By Löwdin's projections in the DFT code, Au's d orbitals hold 9.76 electrons, and dxy + dx²−y² − (dxz + dyz)/2 − dz² is +0.05, with z along the axis of Vzz. These counts move charge from anions to cations, so they compare only between sites with like neighbours, and to about 0.03 electron. A positive imbalance makes Vzz more positive, but uneven p orbitals, which aren't counted, often outweigh it.", "The isomer shift is against a source in Pt, from the density at the nucleus by a straight line that is fitted to the measured shifts of 12 sites. It misses those by nearly a fifth of their range, so the shift isn't given as a value."]}, "run_times": {"this_property": ["r²SCAN+rVV10 single point with electric field gradients (9 atoms, 1,210 k-points): 51 s on 4 vCPUs (Intel Xeon).", "r²SCAN+rVV10 single point with electric field gradients on a coarser k-mesh as a check (9 atoms, 576 k-points): 64 s on 4 vCPUs (Intel Xeon).", "r²SCAN+rVV10 single point (9 atoms, 256 k-points): 35 s on 4 vCPUs (AMD EPYC).", "Together these used 10 vCPU-minutes."]}}